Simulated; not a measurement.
{"formula": "Li2Cr(PO4)2", "space_group": "Cc", "property": "electric field gradients and quadrupole couplings", "method": {"name": "r²SCAN+U (U = 1 eV on Cr)", "program": "dft", "known_error": "In our tests on 74 crystals, none a known magnet or with a U, 83 quadrupole couplings lay typically 10% from the measured ones, but small ones can be far off, and in four salts with nearly degenerate d orbitals Fe's Mössbauer splittings were mostly 1.6 to 3 times too large."}, "notes": ["The gradients are for atoms at rest. Vzz is the tensor's principal value of largest size. A coupling is the size of eQVzz/h, for the isotope's tabulated quadrupole moment Q (Stone, IAEA, INDC(NDS)-0833, 2021). A site's number counts its element's sites in the structure's order.", "The gradients are those of the magnetic state, whose order, uneven filling of the orbitals or slight distortion can give a site a gradient or an asymmetry that the structure's symmetry forbids. Where it makes a site's atoms differ, the largest is given. An NQR line leaves out the hyperfine field of that order, which would split it.", "The remaining notes are on the crystal's structure and ground state.", "r²SCAN+U can choose the wrong magnetic order, or give one to a crystal that really has none."], "caution": "The crystal's structure or ground state is in some doubt; see the notes after the results.", "structure": {"cell": {"a": 8.803, "b": 4.687, "c": 15.284, "beta": 98.74}, "sites": [["Li", "4a", 0, 0.177, 0], ["Li", "4a", 0.1789, 0.2183, 0.3821], ["Cr", "4a", 0.1302, 0.2898, 0.1924], ["P", "4a", 0.2798, 0.1902, 0.5892], ["P", "4a", 0.4842, 0.2676, 0.295], ["O", "4a", 0.0265, 0.0363, 0.722], ["O", "4a", 0.0315, 0.0993, 0.885], ["O", "4a", 0.0757, 0.4834, 0.2914], ["O", "4a", 0.1749, 0.0747, 0.0906], ["O", "4a", 0.2367, 0.4021, 0.6585], ["O", "4a", 0.2658, 0.3165, 0.4975], ["O", "4a", 0.3127, 0.1845, 0.278], ["O", "4a", 0.4482, 0.0919, 0.6147]], "relaxed_in": "r²SCAN+U (U = 1 eV on Cr)", "starting_structure": "a calculated one from the Alexandria database"}, "values": {"sites": {"Li1": {"Vzz_1e21_V_per_m2": 0.27, "asymmetry": 0.38, "Vzz_axis": "at 90° to its shortest bond (to O)", "isotope": "7Li", "quadrupole_coupling_size_MHz": 0.266, "highest_NQR_line_MHz": 0.136}, "Li2": {"Vzz_1e21_V_per_m2": 0.142, "asymmetry": 0.4, "Vzz_axis": "at 83° to its shortest bond (to O)", "isotope": "7Li", "quadrupole_coupling_size_MHz": 0.137, "highest_NQR_line_MHz": 0.07}, "Cr": {"Vzz_1e21_V_per_m2": -6.62, "asymmetry": 0.77, "isotope": "53Cr", "quadrupole_coupling_size_MHz": 24.0, "highest_NQR_line_MHz": 13.1}, "P1": {"Vzz_1e21_V_per_m2": -2.39, "asymmetry": 0.52}, "P2": {"Vzz_1e21_V_per_m2": -2.4, "asymmetry": 0.54}, "O1": {"Vzz_1e21_V_per_m2": 10.4, "asymmetry": 0.25, "isotope": "17O", "quadrupole_coupling_size_MHz": 6.44, "highest_NQR_line_MHz": 1.91}, "O2": {"Vzz_1e21_V_per_m2": 8.0, "asymmetry": 0.14, "isotope": "17O", "quadrupole_coupling_size_MHz": 4.95, "highest_NQR_line_MHz": 1.48}, "O3": {"Vzz_1e21_V_per_m2": 9.07, "asymmetry": 0.42, "isotope": "17O", "quadrupole_coupling_size_MHz": 5.61, "highest_NQR_line_MHz": 1.63}, "O4": {"Vzz_1e21_V_per_m2": 8.9, "asymmetry": 0.48, "isotope": "17O", "quadrupole_coupling_size_MHz": 5.51, "highest_NQR_line_MHz": 1.59}, "O5": {"Vzz_1e21_V_per_m2": 9.98, "asymmetry": 0.52, "isotope": "17O", "quadrupole_coupling_size_MHz": 6.18, "highest_NQR_line_MHz": 1.77}, "O6": {"Vzz_1e21_V_per_m2": 7.64, "asymmetry": 0.07, "isotope": "17O", "quadrupole_coupling_size_MHz": 4.73, "highest_NQR_line_MHz": 1.42}, "O7": {"Vzz_1e21_V_per_m2": 10.1, "asymmetry": 0.47, "isotope": "17O", "quadrupole_coupling_size_MHz": 6.26, "highest_NQR_line_MHz": 1.81}, "O8": {"Vzz_1e21_V_per_m2": 10.1, "asymmetry": 0.31, "isotope": "17O", "quadrupole_coupling_size_MHz": 6.25, "highest_NQR_line_MHz": 1.84}}}, "ground_state": {"method": "r²SCAN+U", "program": "dft", "energy_above_hull_meV_per_atom": 52, "magnetic_order": "ferromagnetic", "kind_of_order_is_decided_in_this_method": false}, "notes_on_the_results": {"notes": ["The remaining notes are on the crystal's structure and ground state.", "The magnetic order is undecided, since the lowest states are too close to rank with confidence.", "The electrons with a U may settle in several states, and this is the lowest that a search found in this cell.", "In our tests on oxides of tetravalent or pentavalent Cr, so narrow a gap in r²SCAN with a U was typically a quarter of HSE06's. So it may be several times too narrow, though the only one that we could set against measurement was too wide."]}, "run_times": {"this_property": ["r²SCAN+U single point with electric field gradients (26 atoms, 128 k-points, spin-polarised): 78 s on 16 vCPUs (Intel Xeon)."]}}